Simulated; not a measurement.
{"formula": "Sr2YCo2GaO7", "space_group": "Ima2", "property": "relaxed structure and formation energy", "method": {"name": "r²SCAN+U (U = 2.3 eV on Co)", "program": "dft", "known_error": "On oxides and halides with a U in our tests, it missed measured formation enthalpies by 0.03 eV per atom and volumes by 1% on average. Its competing phases and elements may have used any of our builds. Put on one zero, their energies agreed within 0.13 meV per atom in nine of ten, but about one magnetic run in fifty ended in another state."}, "notes": ["The hull is built from a list of measured and predicted phases of these elements, in the same method. Most of those were relaxed by a learned potential and then loosely by DFT, which in a few left the potential's cell as it was.", "The energies of the metals with a U, and of O₂, F₂ and Cl₂, each have a shift that is fitted to measured formation enthalpies.", "A label such as O1 counts that element's sites, in the structure's order.", "Its gap is called direct or indirect in the zone of the magnetic cell, which is twice as large as the crystal's primitive cell and folds its bands.", "In our tests on oxides, the gap in r²SCAN with a U missed measured ones by 0.5 eV on average, and was about as often too wide as too narrow.", "r²SCAN+U can choose the wrong magnetic order, or give one to a crystal that really has none."], "caution": "Some of these results are doubtful; see the notes after them.", "structure": {"cell": {"a": 22.26, "b": 5.66, "c": 5.504}, "sites": [["Sr", "8c", 0.1513, 0.0262, 0], ["Y", "4a", 0, 0, 0.0134], ["Co", "8c", 0.0794, 0.5063, 0.0115], ["Ga", "4b", 0.25, 0.5743, 0.9738], ["O", "4b", 0.25, 0.6326, 0.6359], ["O", "8c", 0.0643, 0.2225, 0.2409], ["O", "8c", 0.0668, 0.7205, 0.2929], ["O", "8c", 0.1765, 0.0533, 0.5401]], "relaxed_in": "r²SCAN+U (U = 2.3 eV on Co)", "before_relaxation": {"source": "a calculated one from the Materials Project", "space_group": "P1", "cell": {"a": 5.527, "b": 5.681, "c": 11.988, "alpha": 76.36, "beta": 76.73, "gamma": 89.9}, "sites": [["Sr", "1a", 0, 0, 0], ["Sr", "1a", 0.1961, 0.1982, 0.6022], ["Sr", "1a", 0.4987, 0.5475, 0.9992], ["Sr", "1a", 0.6988, 0.7462, 0.6022], ["Y", "1a", 0.3407, 0.3713, 0.3027], ["Y", "1a", 0.8391, 0.872, 0.302], ["Co", "1a", 0.2643, 0.7913, 0.456], ["Co", "1a", 0.4125, 0.9466, 0.1576], ["Co", "1a", 0.7621, 0.2977, 0.4603], ["Co", "1a", 0.9217, 0.4471, 0.143], ["Ga", "1a", 0.1325, 0.5477, 0.8013], ["Ga", "1a", 0.6325, 0.1985, 0.7984], ["O", "1a", 0.0159, 0.5646, 0.4329], ["O", "1a", 0.0355, 0.0691, 0.426], ["O", "1a", 0.1371, 0.7469, 0.6544], ["O", "1a", 0.1491, 0.1794, 0.1708], ["O", "1a", 0.1608, 0.6747, 0.1778], ["O", "1a", 0.4777, 0.4997, 0.7997], ["O", "1a", 0.4861, 0.9944, 0.9421], ["O", "1a", 0.5184, 0.5508, 0.429], ["O", "1a", 0.5343, 0.05, 0.4274], ["O", "1a", 0.6429, 0.1517, 0.6496], ["O", "1a", 0.6471, 0.196, 0.1728], ["O", "1a", 0.6601, 0.6954, 0.1747], ["O", "1a", 0.9762, 0.2479, 0.801], ["O", "1a", 0.9931, 0.5931, 0.9511]]}}, "values": {"formation_energy_eV_per_atom": -2.517, "energy_above_hull_meV_per_atom": 27, "band_gap_eV": 2.07, "gap_is_direct": false, "least_direct_gap_eV": 2.51, "density_g_per_cm3": 5.4, "volume_Å3_per_atom": 13.34, "magnetic_order": "antiferromagnetic", "kind_of_order_is_decided_in_this_method": true, "net_moment_μB_per_formula_unit": 0.0, "dimensions_of_bonding": 3, "is_polar": true, "nearest_neighbours_Å": {"Ga–O": 1.83, "Co–O": 1.98, "Y–O": 2.28, "Sr–O": 2.46}, "neighbours": {"Sr": "8 O at 2.46 to 3.03 Å [1 more O at 3.33 Å]", "Y": "8 O (4 at 2.28 to 2.29 and 4 at 2.60 to 2.66 Å) [YO₈ cube]", "Co": "5 O at 1.98 to 2.19 Å [CoO₅ square pyramid]", "Ga": "4 O (2 at 1.83, 1 at 1.88 and 1 at 1.89 Å) [GaO₄ tetrahedron, angles 105 to 127°]", "O1": "2 Ga at 1.88 and 1.89 Å (128° apart) and 2 Sr at 2.49 Å", "O2": "2 Co at 2.00 and 2.07 Å (158° apart), 2 Y at 2.28 and 2.60 Å and 2 Sr at 2.60 and 2.79 Å", "O3": "2 Co at 1.98 and 1.99 Å (159° apart), 2 Y at 2.29 and 2.66 Å and 2 Sr at 2.61 and 3.02 Å", "O4": "1 Ga at 1.83 Å, 1 Co at 2.19 Å and 3 Sr (1 at 2.46, 1 at 2.60 and 1 at 3.03 Å)"}, "shortest_distances_of_other_pairs_Å": {"Sr–Co": 3.13, "Y–Co": 3.26, "Sr–Y": 3.37, "Sr–Ga": 3.37, "Ga–Ga": 3.4, "Co–Co": 3.53, "Sr–Sr": 3.74, "Co–Ga": 3.82, "Y–Y": 3.95}, "lowest_mixture_of_other_formulas": [{"formula": "Sr6Y2Ga4O15", "space_group": "C2", "share_of_atoms": 0.519, "formation_energy_eV_per_atom": -2.98, "structure_is_by_analogy": true}, {"formula": "CoO", "space_group": "P6_3mc", "share_of_atoms": 0.269, "formation_energy_eV_per_atom": -1.233, "structure_is_from": "the Materials Project"}, {"formula": "SrY2O4", "space_group": "Pnma", "share_of_atoms": 0.135, "formation_energy_eV_per_atom": -3.711, "structure_is_from": "the Materials Project"}, {"formula": "SrCoO2", "space_group": "Cmcm", "share_of_atoms": 0.077, "formation_energy_eV_per_atom": -2.158, "structure_is_from": "our own calculations"}], "energy_above_that_mixture_meV_per_atom": 27}, "notes_on_the_results": {"notes": ["DFT reaches this structure both by itself and after a learned potential has taken the relaxation's first steps. No distortion of lower symmetry was looked for, except any that an order of spins or orbitals brings, so the crystal may be unstable against one.", "The crystal's relaxation began in space group P1 with 26 atoms in the primitive cell, and ended within 0.03 Å of the higher symmetry of space group Ima2.", "Through its 8 O, Sr shares faces with 2 Sr, 1 Y and 3 Co, edges with 1 Co and 1 Ga, and corners with 5 Sr, 4 Y and 3 Ga. Through its 8 O, Y shares faces with 2 Sr, edges with 4 Y and 8 Co, and corners with 8 Sr. Through its 5 O, Co shares faces with 3 Sr, edges with 1 Sr and 4 Y, and corners with 4 Co (Co–O–Co 158 to 159°) and 1 Ga. Through its 4 O, Ga shares edges with 2 Sr, and corners with 6 Sr, 2 Co and 2 Ga (Ga–O–Ga 128°).", "The formation energy is relative to fcc Sr (ferromagnetic in r²SCAN, unlike the real metal; the moments lower that metal by about 8 meV per Sr atom), hcp Y (ferromagnetic in r²SCAN, unlike the real metal; the moments lower that metal by about 40 meV per Y atom), Co's fitted energy, α-Ga and O₂'s fitted energy.", "The CoO in the mixture lies 4 meV per atom below its usual form, which is in space group Fm-3m (COD 1533087).", "No other structure of this formula was found to lie lower.", "Occupations of the d shells' natural orbitals, out of 1 for each spin, with U = 2.3 eV on Co: Co, majority 1.00 × 2, 0.99 × 2, 0.98 and minority 0.99, 0.98, 0.21, 0.07 × 2.", "The electrons with a U may settle in several states, and this is the lowest that a search found in this cell."]}, "run_times": {"relaxation_and_ground_state": ["The learned potential PET-OMat, first guess at the structure, which DFT may not use (26 atoms): 13 s on 4 vCPUs (AMD EPYC).", "r²SCAN+U single point, 25 runs: from 14 s (26 atoms, 48 k-points, light settings) to 3.3 min (26 atoms, 192 k-points, spin-polarised) on 16 vCPUs (AMD EPYC), summing to 25 min.", "r²SCAN+U search for the lowest filling of the orbitals, 2 runs (26 atoms, 9 k-points, spin-polarised, light settings): 13 to 17 min each on 4 vCPUs (AMD EPYC).", "r²SCAN+U search for the lowest filling of the orbitals (52 atoms, 9 k-points, spin-polarised, light settings): 69 s on 16 vCPUs (AMD EPYC).", "r²SCAN+U relaxation, 5 runs (spin-polarised): from 67 s (26 atoms, 32 k-points, 6 steps) to 4.2 min (52 atoms, 60 k-points, 2 steps) on 16 vCPUs (AMD EPYC), summing to 15 min.", "r²SCAN+U single point with band energies, 6 runs (52 atoms, 60 k-points, spin-polarised): from 1.7 min (bands at 23 k-points) to 3.0 min (bands at 59 k-points) on 16 vCPUs (AMD EPYC), summing to 14 min.", "Together these used 17 vCPU-hours."]}}